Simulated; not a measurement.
{"formula": "Cs2Cu3CoF12", "space_group": "P1", "property": "altermagnetism and spin splitting", "method": {"name": "r²SCAN+U (U = 3 eV on Cu and 2.3 eV on Co)", "program": "dft", "known_error": "Its classing of a given order agreed with a second analysis for all 137 antiferromagnets in our tests, so it is as sure as the calculated order and structure."}, "notes": ["These values belong to the calculated collinear order, which may well not be the real one, and another order would have others.", "In the calculated order, spins are parallel out to 3.56 Å, and opposed in all of the Cu1–Cu2 pairs at 3.58 Å and in none of the Cu2–Cu3 pairs at 3.61 Å. An element's sites are numbered as they come in the structure. The real crystal's pattern can be another.", "The remaining notes are on the crystal's structure and ground state.", "The crystal's structure is within 0.1 Å of space group P-1.", "In our tests on five chlorides and bromides, the gap in r²SCAN with a U was up to 1.5 eV too narrow. We have tested no fluoride, whose gap may be several eV too narrow.", "r²SCAN+U can choose the wrong magnetic order, or give one to a crystal that really has none.", "Where Cu is beyond divalent, the gap and the moments can be false: r²SCAN with a U gave both to LaCuO₃, whose films are paramagnetic metals (Wang et al., arXiv:2504.07369, 2025).", "With a U, an order of the d orbitals can distort a crystal far more than it really does."], "structure": {"cell": {"a": 7.133, "b": 7.236, "c": 7.245, "alpha": 91.53, "beta": 118.93, "gamma": 118.38}, "sites": [["Cs", "1a", 0, 0, 0], ["Cs", "1a", 0.4902, 0.2357, 0.7321], ["Cu", "1a", 0.2438, 0.6175, 0.3646], ["Cu", "1a", 0.7429, 0.618, 0.3646], ["Cu", "1a", 0.7438, 0.1171, 0.365], ["Co", "1a", 0.2434, 0.6174, 0.8643], ["F", "1a", 0.0211, 0.7017, 0.7199], ["F", "1a", 0.1139, 0.5408, 0.054], ["F", "1a", 0.374, 0.6943, 0.6757], ["F", "1a", 0.4665, 0.5335, 0.0101], ["F", "1a", 0.4922, 0.9552, 0.4222], ["F", "1a", 0.4985, 0.5441, 0.4341], ["F", "1a", 0.5131, 0.9285, 0.0601], ["F", "1a", 0.6148, 0.299, 0.2819], ["F", "1a", 0.8784, 0.9388, 0.4525], ["F", "1a", 0.9747, 0.3061, 0.6702], ["F", "1a", 0.9879, 0.6881, 0.2969], ["F", "1a", 0.9943, 0.2795, 0.3066]], "relaxed_in": "r²SCAN+U (U = 3 eV on Cu and 2.3 eV on Co)", "starting_structure": "a calculated one from the Alexandria database"}, "values": {"is_altermagnet": false, "largest_spin_moment_within_a_sphere_μB": 3.07}, "ground_state": {"method": "r²SCAN+U", "program": "dft", "energy_above_hull_meV_per_atom": 0, "magnetic_order": "antiferromagnetic"}, "notes_on_the_results": {"notes": ["It isn't an altermagnet, since a translation takes one spin's atoms to the other's, which makes the two spins' bands the same at every k-point. None of the orders that were searched is one.", "The remaining notes are on the crystal's structure and ground state.", "The crystal's relaxation began in space group R-3m with 18 atoms in the primitive cell, and didn't keep that symmetry."]}}